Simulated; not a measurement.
{"formula": "Li2TlLaO4", "space_group": "I-42m", "property": "orbital make-up of the electronic states", "method": {"name": "r²SCAN, with Löwdin's projections of the states", "program": "our DFT code", "known_error": "In our tests on 61 crystals, our DFT code and VASP agreed within 0.05 eV on a centre and 1 point on a share nine times in ten, but another choice of orbitals often changes a share by 10 to 60% of itself, and typically moves a centre by 0.1 eV, or by 0.3 for an early metal's d and 0.7 for a metal's p."}, "notes": ["Our DFT code projects the states on free atoms' orbitals, made orthogonal by Löwdin's method, and our own script averages over energy, so counts and shares are approximate.", "A shell's centre is the mean energy of the middle 80% of its filled states, over all its element's atoms, and its marks are the means around their 10% and 90% points. Its count includes its share of the bonds, so a formally empty shell has one too.", "What a shell has below the lowest energy that is counted, as in the 2s bands of N, O and F, is left out, so its count can be short.", "Energies are from the valence-band top, and states are counted down to −12 eV, or −17 for Tl 6s. A shell may have gaps between its marks, so its centre is a mean and needn't be a level. Weight in a distant band can pull a mark far out, and the centre too.", "The shares of the highest filled and the lowest empty state are means over any states that are degenerate with them. Those within 0.3 eV can differ, since a flatter band nearby can outweigh that state.", "The rest of the states lies in shells that aren't named, such as most elements' outer s, or in no orbital, as between the atoms. Most metals' empty p shells aren't projected on, so their neighbours' counts and shares take in part of that weight.", "The d shell of La is wide enough to take in part of the neighbours' states, so its weight in the filled states can be too high.", "The f shell of La is empty in the free atom, so its count is mixed in from other states, and its weight in the filled states depends much on the projection.", "These states are calculated without spin–orbit coupling, which would split Tl 6p.", "The remaining notes are on the crystal's structure and ground state.", "The gap in r²SCAN is typically 20 to 30% too narrow, by our tests."], "values": {"filled_shells": {"Tl 6s": {"electrons_per_atom": 0.8, "centre_eV": -4.79, "lower_mark_eV": -6.4, "upper_mark_eV": -3.4}, "Tl 6p": {"electrons_per_atom": 0.8, "centre_eV": -2.09, "lower_mark_eV": -3.6, "upper_mark_eV": -0.8}, "La 5d": {"electrons_per_atom": 1.3, "centre_eV": -1.84, "lower_mark_eV": -4.2, "upper_mark_eV": -0.6}, "La 4f": {"electrons_per_atom": 0.2, "centre_eV": -1.04, "lower_mark_eV": -2.8, "upper_mark_eV": -0.2}, "O 2p": {"electrons_per_atom": 5.0, "centre_eV": -1.22, "lower_mark_eV": -3.1, "upper_mark_eV": -0.2}}, "shares_within_0.3_eV_of_the_valence_band_top_percent": {"O 2p": 91, "La 5d": 1, "La 4f": 1, "Tl 6p": 1, "the rest": 5}, "shares_within_0.3_eV_of_the_conduction_band_bottom_percent": {"O 2p": 40, "Tl 6s": 24, "La 5d": 2, "Tl 6p": 1, "La 4f": 1, "the rest": 32}, "shares_of_the_highest_filled_state_percent": {"O 2p": 89, "Tl 6p": 2, "La 4f": 1, "the rest": 8}, "shares_of_the_lowest_empty_state_percent": {"O 2p": 40, "Tl 6s": 21, "La 4f": 1, "La 5d": 1, "the rest": 38}}, "structure": {"cell": {"a": 5.464, "c": 6.944}, "sites": [["Li", "4d", 0, 0.5, 0.25], ["Tl", "2a", 0, 0, 0], ["La", "2b", 0, 0, 0.5], ["O", "8i", 0.2334, 0.2334, 0.1715]], "relaxed_in": "r²SCAN", "starting_structure": "a calculated one from the Alexandria database"}, "ground_state": {"method": "r²SCAN", "program": "our DFT code", "energy_above_hull_meV_per_atom": 40, "magnetic_order": "none"}, "run_times": {"this_property": ["Our DFT code, r²SCAN single point with density of states (8 atoms, 7×7×7 k-mesh, 14×14×14 k-mesh for the density of states): 24 s on 16 vCPUs (Intel Xeon)."]}}